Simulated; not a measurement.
{"formula": "La3Ni2Si3", "space_group": "Cmcm", "property": "relaxed structure and formation energy", "method": {"name": "r²SCAN", "program": "dft", "known_error": "On alloys and other crystals with few anions or none in our tests, it missed measured formation enthalpies by 0.05 eV per atom and volumes by 1.5% on average. Its competing phases and elements may have used any of our builds. Put on one zero, their energies agreed within 0.13 meV per atom in nine of ten, but about one magnetic run in fifty ended in another state."}, "notes": ["A learned potential took the relaxation's first steps, and DFT finished it. No distortion of lower symmetry was looked for, except any that an order of spins or orbitals brings, so the crystal may be unstable against one.", "The hull is built from a list of measured and predicted phases of these elements, in the same method. Most of those were relaxed by a learned potential and then loosely by DFT, which in a few left the potential's cell as it was.", "In our tests the cohesive energies of 22 transition metals missed by 0.4 eV per atom on average, and a compound carries its elements' errors in proportion.", "The states at the Fermi level are averaged over about 0.1 eV.", "A label such as La1 counts that element's sites, in the structure's order.", "The formation energy is relative to double hcp La, ferromagnetic fcc Ni and diamond Si."], "values": {"formation_energy_eV_per_atom": -0.724, "energy_above_hull_meV_per_atom": 53, "cohesive_energy_eV_per_atom": 5.11, "band_gap_eV": 0.0, "states_at_fermi_level_per_eV_per_atom": 0.5, "unenhanced_sommerfeld_coefficient_mJ_per_K2_per_mol_of_atoms": 1.17, "density_g_per_cm3": 6.07, "volume_Å3_per_atom": 21.15, "magnetic_order": "none", "dimensions_of_bonding": 3, "is_polar": false, "nearest_neighbours_Å": {"Ni–Si": 2.33, "La–Si": 3.05}, "neighbours": {"La1": "5 Si (2 at 3.05, 2 at 3.07 and 1 at 3.49 Å), 4 Ni at 3.09 Å and 8 La (4 at 3.80, 2 at 3.98 and 2 at 4.07 Å)", "La2": "7 Si (5 at 3.10 to 3.15 and 2 at 3.57 Å), 4 Ni (2 at 3.10, 1 at 3.42 and 1 at 3.50 Å) and 6 La (1 at 3.34 and 5 at 3.80 to 4.07 Å)", "Ni": "4 Si (2 at 2.33, 1 at 2.37 and 1 at 2.44 Å) and 6 La at 3.09 to 3.50 Å", "Si1": "2 Ni at 2.44 Å (118° apart) and 7 La (2 at 3.05, 4 at 3.15 and 1 at 3.49 Å)", "Si2": "3 Ni (2 at 2.33 and 1 at 2.37 Å), 2 Si at 2.92 Å and 6 La (4 at 3.07 to 3.12 and 2 at 3.57 Å)"}, "shortest_distances_of_other_pairs_Å": {"Ni–Ni": 3.69}, "lowest_mixture_of_other_formulas": [{"formula": "LaNiSi", "space_group": "P2_13", "share_of_atoms": 0.675, "formation_energy_eV_per_atom": -0.76, "structure_is_from": "Alexandria"}, {"formula": "La4Si3", "space_group": "I-43d", "share_of_atoms": 0.175, "formation_energy_eV_per_atom": -0.762, "structure_is_by_analogy": true}, {"formula": "La2NiSi3", "space_group": "P6/mmm", "share_of_atoms": 0.15, "formation_energy_eV_per_atom": -0.876, "structure_is_by_analogy": true}], "energy_above_that_mixture_meV_per_atom": 53}, "structure": {"cell": {"a": 4.073, "b": 11.52, "c": 14.428}, "sites": [["La", "4c", 0, 0.1391, 0.25], ["La", "8f", 0, 0.4309, 0.1019], ["Ni", "8f", 0, 0.2724, 0.605], ["Si", "4c", 0, 0.8363, 0.25], ["Si", "8f", 0, 0.1734, 0.0389]], "relaxed_in": "r²SCAN", "before_relaxation": {"source": "a calculated one from the Alexandria database", "space_group": "Cmcm", "cell": {"a": 4.078, "b": 11.449, "c": 14.484}, "sites": [["La", "4c", 0, 0.1367, 0.25], ["La", "8f", 0, 0.4317, 0.1033], ["Ni", "8f", 0, 0.273, 0.605], ["Si", "4c", 0, 0.8362, 0.25], ["Si", "8f", 0, 0.17, 0.0387]]}}, "notes_on_the_results": {"notes": ["Another structure of this formula, one from Alexandria in space group Cmcm too but with its atoms arranged differently, lies 21 meV per atom below the crystal. That structure has a formation energy of −0.745 eV per atom and 21.9 Å³ per atom, and is listed with 16 atoms in its primitive cell. On its own mesh of k-points, that structure's gap is zero in r²SCAN.", "No lower state came from starting with parallel or opposed spins."]}, "run_times": {"relaxation_and_ground_state": ["The learned potential PET-OMat, first guess at the structure, which DFT may not use (16 atoms): 7 s on 4 vCPUs (AMD EPYC).", "r²SCAN single point, 3 runs (16 atoms): from 23 s (120 k-points, light settings) to 25 s (24 k-points, spin-polarised) on 4 vCPUs, summing to 72 s.", "r²SCAN single point, 9 runs: from 10 s (16 atoms, 288 k-points) to 35 s (16 atoms, 108 k-points, spin-polarised, light settings) on 16 vCPUs, summing to 3.7 min.", "r²SCAN relaxation (16 atoms, 180 k-points, 6 steps): 31 s on 16 vCPUs (Intel Xeon).", "r²SCAN single point with band energies (16 atoms, 180 k-points, bands at 150 k-points): 31 s on 16 vCPUs (Intel Xeon).", "Together these used 80 vCPU-minutes."]}}